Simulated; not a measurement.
{"formula": "SrCo12O19", "space_group": "P6_3/mmc", "property": "a calculation that gave no result", "of": {"calculation": "relaxation and ground state"}, "method": {"name": "r²SCAN+U (U = 2.3 eV on Co)", "program": "dft"}, "structure": {"cell": {"a": 5.796, "c": 22.399}, "sites": [["Sr", "2c", "1/3", "2/3", 0.25], ["Co", "2a", 0, 0, 0], ["Co", "2b", 0, 0, 0.25], ["Co", "4f", "1/3", "2/3", 0.5271], ["Co", "4f", "1/3", "2/3", 0.6933], ["Co", "12k", 0.1671, 0.3342, 0.1102], ["O", "4e", 0, 0, 0.161], ["O", "4f", "1/3", "2/3", 0.0606], ["O", "6h", 0.8112, 0.6224, 0.25], ["O", "12k", 0.1482, 0.2964, 0.5539], ["O", "12k", 0.4985, 0.997, 0.6527]], "relaxed_in": null, "starting_structure": "a calculated one from the Materials Project"}, "notes_on_the_results": {"notes": ["It was stopped before it finished."]}, "run_times": {"relaxation_and_ground_state": ["The learned potential PET-OMat, first guess at the structure, which DFT may not use (64 atoms): 21 s on 4 vCPUs (Intel Xeon).", "r²SCAN+U single point, 62 runs (spin-polarised): from 22 s (64 atoms, 16 k-points) to 35 min (128 atoms, 25 k-points, light settings) on 16 vCPUs, summing to 8.5 h.", "r²SCAN+U single point (64 atoms, 50 k-points, spin-polarised, light settings): 15 min on 32 vCPUs (Intel Xeon).", "r²SCAN+U search for the lowest filling of the orbitals, 5 runs (64 atoms, 9 k-points, spin-polarised, light settings): 19 min to 3.4 h each on 16 vCPUs, summing to 7.2 h.", "r²SCAN+U single point, 33 runs (64 atoms): from 47 s (50 k-points, light settings) to 33 min (50 k-points, spin-polarised, light settings) on 16 vCPUs, summing to 10 h.", "r²SCAN+U single point, 10 runs (64 atoms, spin-polarised): from 25 min (16 k-points) to 73 min (50 k-points, light settings) on 32 vCPUs, summing to 7.8 h.", "r²SCAN+U relaxation, 5 runs (spin-polarised): from 1.9 min (64 atoms, 98 k-points, 6 steps) to 33 min (128 atoms, 36 k-points, 15 steps) on 16 vCPUs (Intel Xeon), summing to 69 min.", "r²SCAN+U single point, with its SCF unconverged, 11 runs (64 atoms, spin-polarised): from 27 min (16 k-points) to 73 min (50 k-points, light settings) on 16 vCPUs, summing to 8.0 h.", "Together these used 815 vCPU-hours."]}}